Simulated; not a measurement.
{"formula": "K2ReBr6", "space_group": "Fm-3m", "property": "band gap and magnetic moments under pressure", "method": {"name": "r²SCAN+rVV10, from cells of slightly less and more volume with the shape and atoms relaxed, at 0 K", "program": "dft", "known_error": "In our tests of r²SCAN on nine mostly stiff crystals without moments, the gap's dE/d ln V was on average 1.0 eV from the measured one and its dE/dP 7 meV per GPa, though a soft crystal's error per GPa can be many times that, and those tests say nothing of a magnet's slopes."}, "notes": ["The slopes leave out spin–orbit coupling, which can change them.", "The remaining notes are on the crystal's structure and ground state.", "Without a U, the gap in r²SCAN+rVV10 of a compound with moments on an open d shell can be several times too narrow.", "The magnetic orders were compared without spin–orbit coupling, which is strong on Re, and can change which is lowest.", "r²SCAN+rVV10 can choose the wrong magnetic order, or give one to a crystal that really has none."], "caution": "Some of these results are doubtful; see the notes after them.", "values": {"gap_slope_with_pressure_meV_per_GPa": -106, "gap_slope_with_log_volume_eV": 2.01, "least_direct_gap_slope_with_log_volume_eV": 1.63, "log_moment_slope_with_log_volume": 0.12, "hydrostatic_bulk_modulus_GPa": 19.0}, "structure": {"cell": {"a": 10.303}, "sites": [["K", "8c", 0.25, 0.25, 0.25], ["Re", "4a", 0, 0, 0], ["Br", "24e", 0.2439, 0, 0]], "relaxed_in": "r²SCAN+rVV10", "starting_structure": "a measured one from the Crystallography Open Database"}, "ground_state": {"method": "r²SCAN+rVV10", "program": "dft", "energy_above_hull_meV_per_atom": 0, "band_gap_eV": 1.54, "band_gap_with_spin_orbit_eV": 1.53, "magnetic_order": "antiferromagnetic"}, "notes_on_the_results": {"notes": ["With 2% less and more volume (steps of 0.02 in ln V), and the shape and atoms relaxed, in the same magnetic order, the pressure changes by +0.41 and −0.35 GPa, which is a bulk modulus of 19.0 GPa.", "The r²SCAN+rVV10 gap changes by −41 meV when squeezed and by +39 meV when stretched, so dE/d ln V is 2.01 eV and dE/dP is −106.1 meV per GPa.", "The least direct gap changes by −34 meV when squeezed and by +31 meV when stretched, so its dE/d ln V is 1.63 eV and its dE/dP is −85.7 meV per GPa.", "The integral of the spin density's size, which is 0.36 μB per atom, changes by −0.25% when squeezed and by +0.23% when stretched, so d ln m/d ln V is 0.12.", "A small strain leads to a lower energy, so the structure may be unstable, and these results are for it with its symmetry kept."]}, "run_times": {"this_property": ["r²SCAN+rVV10 relaxation in a fixed cell, 7 runs (18 atoms, 72 k-points, spin-polarised): from 12 s (1 step) to 21 s (3 steps) on 16 vCPUs (AMD EPYC), summing to 1.8 min.", "r²SCAN+rVV10 single point with band energies, 3 runs (18 atoms, 72 k-points, bands at 21 k-points, spin-polarised): 13 to 16 s each on 16 vCPUs (AMD EPYC), summing to 44 s.", "Together these used 41 vCPU-minutes."]}}